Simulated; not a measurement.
{"formula": "Li3CrO4", "space_group": "P2_12_12_1", "property": "effective masses", "method": {"name": "r²SCAN+U without spin–orbit coupling or phonons, as the bare bands' conductivity masses, averaged over each edge's carriers at 300 K", "program": "The DFT code and BoltzTraP2 26.3.1"}, "notes": ["A carrier's mass is the harmonic mean over directions.", "The distance to the next band is the least at one k-point, among the states within 0.1 eV of the edge.", "A density-of-states mass is that of one band with both spins which would hold as many carriers.", "The moments are held in their order, which a real crystal may have lost at 300 K. Another order, even of nearly the same energy, can halve or double a heavy mass.", "Values are capped at 50 mₑ. A heavier mass is only rough, and the interpolation's noise can make it far too light.", "These masses can depend strongly on the U, and with the same U two codes differed by a quarter in one of our tests. Real carriers in such a crystal may hop as small polarons, which are left out.", "Coordinates of k are in the reciprocal axes of the conventional cell.", "The remaining notes are on the crystal's structure and ground state.", "r²SCAN+U can choose the wrong magnetic order, or give one to a crystal that really has none.", "With a U, an order of the d orbitals can distort a crystal far more than it really does."], "caution": "Some of these results are doubtful; see the notes after them.", "values": {"electron_mass_mₑ": 22, "electron_masses_by_direction_mₑ": {"along a": 14, "along c": 25, "along b": 46}, "electron_density_of_states_mass_mₑ": 15, "effective_density_of_conduction_states_at_300_K_per_cm3": 1.4e+21, "conduction_bottom_at": "near k = (0.41, 0, 0)", "distance_to_the_next_conduction_band_of_its_spin_eV": 0.0, "distance_to_the_conduction_bottom_of_the_other_spin_eV": 0.94, "hole_mass_mₑ": 13, "hole_masses_by_direction_mₑ": {"along a": 5.1, "along c": 38, "along b": "over 50"}, "hole_density_of_states_mass_mₑ": 11, "effective_density_of_valence_states_at_300_K_per_cm3": 9.7e+20, "valence_top_at": "zone-boundary point k = (0, 0, 0.5)", "distance_to_the_next_valence_band_of_its_spin_eV": 0.0, "distance_to_the_valence_top_of_the_other_spin_eV": 2.32}, "structure": {"cell": {"a": 5.026, "b": 6.281, "c": 10.775}, "sites": [["Li", "4a", 0.1872, 0.2465, 0.4156], ["Li", "4a", 0.1926, 0.754, 0.4168], ["Li", "4a", 0.1973, 0.0034, 0.172], ["Cr", "4a", 0.1847, 0.4974, 0.6637], ["O", "4a", 0.1548, 0.9981, 0.8375], ["O", "4a", 0.1993, 0.2818, 0.0896], ["O", "4a", 0.2043, 0.4972, 0.3122], ["O", "4a", 0.2146, 0.7256, 0.0879]], "relaxed_in": "r²SCAN+U (U = 1 eV on Cr)", "starting_structure": "a calculated one from the Materials Cloud three-dimensional crystals database, as copied in the data set Massive Atomic Diversity"}, "ground_state": {"method": "r²SCAN+U", "program": "dft", "energy_above_hull_meV_per_atom": 6, "magnetic_order": "ferromagnetic"}, "notes_on_the_results": {"notes": ["Holes, whose edge lies at the zone-boundary point k = (0, 0, 0.5): 5.08 mₑ along a, 38.2 along c and 80 along b, with a harmonic mean of 12.7. Their density-of-states mass, that of one band with both spins which would hold as many carriers as all their valleys do, is 11.5 mₑ. Two bands of one spin meet at the edge. The other spin's edge lies about 2.32 eV lower.", "HSE06 puts the valence top at Γ, so the holes' masses may differ from these.", "The gap of these bands, 0.58 eV, is well under HSE06's, 2.41, but HSE06 can overstate the gaps of such compounds, so either may be the nearer.", "The real crystal may be a metal, without these band edges.", "The remaining notes are on the crystal's structure and ground state.", "The crystal's relaxation began in space group Pnma with 32 atoms in the primitive cell, and didn't keep that symmetry.", "The crystal lies 6 meV per atom above another structure of this formula, one from the Materials Project in space group Pmn2_1.", "In our tests on oxides of tetravalent or pentavalent Cr, so narrow a gap in r²SCAN with a U was typically a quarter of HSE06's. So it may be several times too narrow, though the only one that we could set against measurement was too wide."], "on_the_method": {"known_error": "We have no test on magnets or on bands as narrow as its electrons' and holes', whose masses depend strongly on the functional and the U, and whose real carriers often hop as small polarons."}}, "run_times": {"this_property": ["r²SCAN+U single point with band energies, 6 runs (32 atoms, 144 k-points, spin-polarised): from 39 s (bands at 2 k-points) to 4.3 min (bands at 320 k-points) on 16 vCPUs (AMD EPYC), summing to 11 min.", "BoltzTraP2, band interpolation and Boltzmann transport (32 atoms, 8 bands, 217 irreducible k-points): 5 s on 4 vCPUs (AMD EPYC).", "Together these used 3.0 vCPU-hours."]}}